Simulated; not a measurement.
{"formula": "Sr4Bi11", "space_group": "P-1", "property": "relaxed structure and formation energy", "method": {"name": "r²SCAN+rVV10", "program": "dft"}, "notes": ["The values with spin–orbit coupling rest on a further run, with no atom moved. All the others leave it out.", "The hull is built from a list of measured and predicted phases of these elements, in the same method. Most of those were relaxed by a learned potential and then loosely by DFT, which in a few left the potential's cell as it was.", "Without spin–orbit coupling, which lowers free atoms of Tl, Pb, Bi and Po, the cohesive energy is too high.", "The states at the Fermi level are averaged over about 0.1 eV.", "A label such as Sr1 counts that element's sites, in the structure's order.", "The formation energy is relative to fcc Sr (ferromagnetic in r²SCAN+rVV10, unlike the real metal; the moments lower that metal by about 8 meV per Sr atom) and rhombohedral Bi."], "values": {"formation_energy_eV_per_atom": -0.474, "energy_above_hull_meV_per_atom": 107, "cohesive_energy_eV_per_atom": 2.86, "band_gap_eV": 0.0, "states_at_fermi_level_per_eV_per_atom": 0.47, "unenhanced_sommerfeld_coefficient_mJ_per_K2_per_mol_of_atoms": 1.1, "density_g_per_cm3": 8.74, "volume_Å3_per_atom": 33.55, "magnetic_order": "none", "formation_energy_with_spin_orbit_eV_per_atom": -0.476, "band_gap_with_spin_orbit_eV": 0.0, "states_at_fermi_level_with_spin_orbit_per_eV_per_atom": 0.55, "dimensions_of_bonding": 3, "is_polar": false, "nearest_neighbours_Å": {"Bi–Bi": 3.22, "Sr–Bi": 3.44}, "neighbours": {"Sr1": "12 Bi at 3.47 to 4.23 Å and 1 Sr at 4.21 Å", "Sr2": "11 Bi at 3.44 to 4.13 Å and 2 Sr at 4.21 Å", "Bi1": "4 Bi (2 at 3.34 and 2 at 3.37 Å) and 6 Sr (2 at 3.56, 2 at 3.65 and 2 at 4.13 Å) [2 more Bi at 3.95 Å]", "Bi2": "5 Bi at 3.22 to 3.50 Å and 3 Sr (1 at 3.44, 1 at 3.48 and 1 at 3.49 Å)", "Bi3 and Bi4": "5 Bi at 3.22 to 3.56 Å and 4 Sr at 3.46 to 3.93 Å", "Bi5": "4 Bi at 3.22 to 3.59 Å and 5 Sr at 3.56 to 3.75 Å", "Bi6": "7 Bi at 3.22 to 4.01 Å and 4 Sr at 3.47 to 4.23 Å"}, "lowest_mixture_of_other_formulas": [{"formula": "SrBi2", "space_group": "P2_1/m", "share_of_atoms": 0.8, "formation_energy_eV_per_atom": -0.726, "structure_is_by_analogy": true}, {"formula": "Bi", "share_of_atoms": 0.2}], "energy_above_that_mixture_meV_per_atom": 107}, "structure": {"cell": {"a": 6.567, "b": 8.666, "c": 9.233, "alpha": 98.04, "beta": 104.12, "gamma": 91.94}, "sites": [["Sr", "2i", 0.1812, 0.3807, 0.1986], ["Sr", "2i", 0.3739, 0.9593, 0.7641], ["Bi", "1a", 0, 0, 0], ["Bi", "2i", 0.092, 0.2825, 0.8072], ["Bi", "2i", 0.1636, 0.0363, 0.3789], ["Bi", "2i", 0.2343, 0.5535, 0.6245], ["Bi", "2i", 0.3939, 0.6649, -0.0008], ["Bi", "2i", 0.4344, 0.7332, 0.3975]], "relaxed_in": "r²SCAN+rVV10", "before_relaxation": {"source": "a calculated one from the Alexandria database", "space_group": "P-1", "cell": {"a": 6.613, "b": 8.807, "c": 9.303, "alpha": 97.89, "beta": 103.83, "gamma": 91.89}, "sites": [["Sr", "2i", 0.1843, 0.3784, 0.2019], ["Sr", "2i", 0.3765, 0.9585, 0.768], ["Bi", "1a", 0, 0, 0], ["Bi", "2i", 0.094, 0.2855, 0.8074], ["Bi", "2i", 0.1595, 0.031, 0.3835], ["Bi", "2i", 0.2309, 0.5526, 0.621], ["Bi", "2i", 0.3842, 0.6638, 0.0028], ["Bi", "2i", 0.4443, 0.7319, 0.3949]]}}, "notes_on_the_results": {"notes": ["DFT reaches this structure both by itself and after a learned potential has taken the relaxation's first steps. No distortion of lower symmetry was looked for, except any that an order of spins or orbitals brings, so the crystal may be unstable against one.", "Another structure of this formula, one from the Materials Project in space group P-1 too but with its atoms arranged differently, lies 34 meV per atom above the crystal.", "No moments survive from a start with parallel spins."], "on_the_method": {"known_error": "On compounds with a large volume per atom in our tests, it missed measured formation enthalpies by 0.06 eV per atom and volumes by 1.7% on average. Its competing phases and elements may have used any of our builds. Put on one zero, their energies agreed within 0.13 meV per atom in nine of ten, but about one magnetic run in fifty ended in another state."}}, "run_times": {"relaxation_and_ground_state": ["The learned potential PET-MAD, first guess at the structure, which DFT may not use (15 atoms): 10 s on 4 vCPUs (AMD EPYC).", "r²SCAN+rVV10 single point, 5 runs (15 atoms): from 16 s (24 k-points, spin-polarised) to 76 s (200 k-points) on 16 vCPUs (Intel Xeon), summing to 2.6 min.", "r²SCAN+rVV10 relaxation, 2 runs (15 atoms): 21 s (36 k-points, 5 steps) and 51 s (84 k-points, 8 steps) on 16 vCPUs (Intel Xeon).", "r²SCAN+rVV10 single point with band energies (15 atoms, 96 k-points, bands at 274 k-points): 58 s on 16 vCPUs (Intel Xeon).", "r²SCAN+rVV10 single point with density of states (15 atoms, 45 k-points, 360-point k-mesh for the density of states): 20 s on 16 vCPUs (Intel Xeon).", "r²SCAN+rVV10+SOC single point with density of states (15 atoms, 45 k-points, 360-point k-mesh for the density of states): 2.3 min on 16 vCPUs (Intel Xeon).", "Together these used 2.0 vCPU-hours."]}}